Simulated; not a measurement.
{"formula": "CuSCN", "space_group": "R3m", "property": "point defect", "of": {"defect": "S vacancy"}, "method": {"name": "r²SCAN supercell at one k-point, searched from several starting structures in PBEsol, corrected for its size, and set against HSE06's band edges", "program": "VASP 6.6.1, with our DFT code for the band edges and the permittivity, and pydefect 0.10.1 for the correction", "known_error": "Seven anion vacancies' levels were 0.6 eV from measured ones on average; formation energies were 0.5 eV off for Schottky and Frenkel pairs, nearly all in halides, and a like calculation of neutral oxygen vacancies was 0.8 eV off."}, "notes": ["Charges from +2 to 0 were calculated, in a supercell of 48 atoms whose images lie 9.6 Å apart. There, at one mean-value k-point, away from Γ, VASP relaxed four defect structures with PBEsol, and then, with r²SCAN, the best at each charge that the defect held. A relaxation stops, often at its first step in the second functional, once it is predicted to gain under 4 meV more in the first or 8 meV in the second, and that gain is counted. One that runs out of steps may have up to 50 meV left. The size correction (after Kumagai and Oba) uses a static permittivity of 4.8 to 6.4 by axis.", "The remaining notes are on the crystal's structure and ground state.", "r²SCAN puts Cu's and Ag's filled d levels too high, so such a compound's gap is typically 0.6 to 1.1 eV too narrow, and can close."], "caution": "Some of these results are doubtful; see the notes after them.", "values": {"host_band_gap_eV": 3.42, "stable_charges": null, "transition_levels": null, "formation_energy_with_fermi_level_at_valence_band_top_eV": {"0": 0.75}, "formation_energy_with_fermi_level_in_mid_gap_eV": 0.75, "growth_for_these_energies": {"chemical_potentials_from_elements_at_0_K_eV": {"S": -0.42}, "in_equilibrium_with": ["the phases into which the crystal would decompose, in its place", "solid CuS from our own calculations", "solid Cu₃S₂ (structure by analogy)"]}, "opposite_growth": {"chemical_potentials_from_elements_at_0_K_eV": {"S": 0.0}, "in_equilibrium_with": ["the phases into which the crystal would decompose, in its place", "elemental S"], "adds_to_formation_energy_eV": 0.42}}, "structure": {"cell": {"a": 3.788, "c": 16.377}, "sites": [["Cu", "3a", 0, 0, 0], ["C", "3a", 0, 0, 0.1862], ["N", "3a", 0, 0, 0.115], ["S", "3a", 0, 0, 0.2876]], "relaxed_in": "r²SCAN", "starting_structure": "a calculated one from the Materials Project"}, "ground_state": {"method": "r²SCAN", "program": "our DFT code", "energy_above_hull_meV_per_atom": 286, "magnetic_order": "none"}, "notes_on_the_results": {"notes": ["Aligned by the mean electrostatic potential, HSE06's valence-band top lies 0.64 eV below r²SCAN's, and its conduction-band bottom 0.37 eV above r²SCAN's, whose gap is 2.41 eV with the supercell's settings. Unless it is said below, a deep level stays put while those edges move, so its depth changes by that edge's shift.", "The defect is neutral at every Fermi level, with no level in the gap.", "At a charge of 0, one Cu atom nearby moves 1.0 Å towards the site, and then has 1 C at 1.87 Å and 1 N at 1.89 Å, while 2 other Cu atoms move 0.5 to 0.7 Å away from the site.", "By these energies the crystal can't form from N₂ at 1000 K and 1 bar (−1.03 eV for N), so, of the growths that its competing phases allow, the one that needs the least of that gas is taken, whether or not it is the best. These energies put the crystal 282 meV per atom above its competing phases of other formulas, so it is taken as level with them, which narrows the chemical potentials' range or fixes them.", "No run was made at a negative charge, since the search stops where PBEsol shows no level of the defect's own for more electrons, so such a state isn't ruled out.", "A separate search, for the crystal's doping limits, found this defect lower, with a formation energy at the valence-band top of 3.21 eV at a charge of −1 and 5.64 eV at −2. So which charges are stable isn't settled, nor is any level or energy that this undercuts.", "These numbers aren't settled, and are only for information. The charges that came out stable are 0.", "No growth is in equilibrium with so unstable a crystal. Its own atoms' chemical potentials are on average 0.28 eV higher than those that are used, and one element's may be many times that, which would shift the formation energies, but not the levels.", "Only the nearest neighbours are listed, so longer bonds may be left out. HSE06 often makes so wide a gap too narrow, by a few tenths of an eV or, in the widest, by over 2 eV, so levels may lie further from one edge or both than is given, and one just inside the true gap may be missed. The edges' error also passes into the formation energies of charged states, and of those with a shallow or localised carrier."]}, "run_times": {"this_property": ["Our DFT code, r²SCAN single point (4 atoms, 196 k-points): 5 s on 4 vCPUs (Intel Xeon Platinum 8259CL).", "Our DFT code, HSE06 single point with band energies (4 atoms, 196 k-points, bands at 1 k-point): 9 s on 16 vCPUs (AMD EPYC).", "Our DFT code, r²SCAN single point with band energies (4 atoms, 320 k-points, bands at 4 k-points): 3 s on 4 vCPUs (Intel Xeon 6975P-C).", "Our DFT code, r²SCAN DFPT Γ-point phonons, permittivity and Born charges with their ground state (4 atoms, 196 k-points, further k-points of its own for the field's response): 38 s on 4 vCPUs (Intel Xeon Platinum 8259CL).", "pydefect, finite-size charge corrections, 3 runs: 2 to 3 s each on 4 vCPUs, summing to 8 s.", "Its runs, timed or not, include those on the perfect crystal, and any on an element, but not those behind its hull of competing phases."]}}